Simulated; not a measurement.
{"property": "core-level binding energies and their shifts (XPS)", "surface": "bare monoclinic HfO₂(-111)", "species": "ZrCl4 (zirconium tetrachloride), adsorbed whole. Its Zr is bonded to 2 O of the surface; 2 of its Cl are each bonded to 1 Hf of the surface; 1 of its Cl is bonded to 2 Hf of the surface.", "structure_from": "r²SCAN+rVV10 in our DFT code relaxed it, after a search with a learned potential. It's the lowest structure found in which the adsorbate stays whole, and its reactions, which may lead lower, weren't searched for. In that functional it lies at -3.50 eV from the clean slab and the free adsorbate.", "series": ["Core levels after adsorption of compounds of Zr on bare monoclinic HfO₂(-111), changing the ligands", "Core levels after adsorption of the compounds MCl4 on bare monoclinic HfO₂(-111), changing the central atom M", "Core levels after adsorption of ZrCl4 on bare oxides, changing the oxide", "Core levels after adsorption of ZrCl4 on bare HfO₂, changing its form and face", "Core levels after adsorption of ZrCl4 on monoclinic HfO₂(-111), changing how the surface is ended"], "slab": "The slab was cut from the bulk crystal, with 3 trilayers, of which the lowest is held. Its back is bare and relaxed. Here its cell has 72 O, 36 Hf, Zr and 4 Cl in all, on 1.31 nm², which makes 0.76 of the added species per nm².", "definition": "A binding energy is the energy that takes one electron out of that atom's core shell, with the other electrons relaxed and the nuclei held, as in the main line of an X-ray photoelectron spectrum (XPS). It counts from the clean face's vacuum level, with the substrate's own lines held where they are on the clean face, as spectra are aligned in practice. A measured spectrum counts from the sample's Fermi level, and so lies several eV lower, so it's the distances between the lines here, the substrate's included, that compare with one. A shift is this line less the other, so that a positive one is a higher binding energy. Its initial-state part is the change in the depth of the shell's Kohn–Sham level without a hole, and its final-state part is the rest, which is negative where the hole is better screened. Satellites, multiplets and vibrations are left out.", "method": "Plane-wave PAW DFT in VASP 6.6.1, in r²SCAN, HSE06 and PBEsol, all on that one structure, with a cutoff of 450 eV, real-space projectors, Gaussian smearing of 0.05 eV, the Γ point, and the Coulomb kernel cut off across the vacuum. The PAW files are O, Hf_sv_GW, Zr_sv and Cl_GW. Each energy is the difference of two self-consistent total energies, with and without the hole (ΔSCF). The hole is spherical and has no spin, and the rest of the core is frozen. The runs have no spin. The electron leaves the slab. Our own classical correction turns the thin slab, with a hole in every cell, into a thick solid with one hole. It treats the hole as a charge in a layered dielectric (after Komsa and Pasquarello, Phys. Rev. Lett. 110, 095505, 2013), whose permittivity is the slab's own answer to a field in r²SCAN. With a hole the bands' fillings are held, with few or no empty bands, so VASP's warnings of too few bands and of their order are expected. The energy is minimised until a step gains under 3 meV, or for at most 16 steps (twice, if those still gain over 30), in PBEsol from the ground state's orbitals, and then in each other functional from the last one's. That aims at the state which grows out of the ground state, though where the hole pulls an empty level down, electrons can drift into it. Charges are Bader's, from critic2, and count the hole's own. They're only a rough guide to a shift, since a hole makes its atom's basin swell, and the border between two atoms of one element moves easily. So a species' gain of Bader electrons overstates what the hole draws from the slab, most of all where its atom is bonded to the surface. A bond here is a distance within about 0.4 Å of the sum of two covalent radii.", "scale": "The calculation gives only differences, so each functional is made to match one measured line of each element, which no shift depends on: Zr 3d5/2 at 178.8 eV from the Fermi level in zirconium (as given by the X-Ray Data Booklet), with HSE06 made to match r²SCAN on ZrCl4 gas instead; Cl 2p3/2 at 207.39 eV in HCl gas (as given by Beach, 1985); Hf 4f7/2 at 14.2 eV from the Fermi level in hafnium (as given by the X-Ray Data Booklet), with HSE06 made to match r²SCAN on HfCl4 gas instead; O 1s at 539.9 eV in H2O gas (as given by Ozaki et al., 2016). ", "known_errors": "Our lab check was on OH, water and small molecules on oxides, half of them on TiO₂. r²SCAN missed 14 measured shifts between two lines of one element in one sample by 0.30 eV on average, or 11% of their mean size (HSE06 by 0.31 eV and PBEsol by 0.29 eV), and by 1.1 at most, and had the right sign in 14 of the 14 of 0.2 eV or more. It missed 4 distances between lines of unlike elements by 0.34 eV on average, or 0.16% (HSE06 by 0.26 eV and PBEsol by 0.53 eV), and by 0.5 at most. That met our own marks. It had no case like this one, with such a species on this sort of substrate, so these values' errors may be larger. A transition metal's own line in a compound is less sure: r²SCAN missed 6 measured shifts of Ti, Cr, Fe and Co between gases by 0.45 eV on average, or 18% (HSE06 by 0.30 eV). The scale of Zr and Hf is set in a metallic crystal, and carries over to other materials less well. On such scales r²SCAN's binding energies of gases were off from measurements by -0.1 to +0.1 eV for Sn, -1.2 to -0.3 eV for Ti, -1.1 to -0.3 eV for Cr, +0.3 to +0.4 eV for Fe and +0.2 to +0.9 eV for Co (at most 0.3%), and no other element was tested. A distance between such a line and another element's has that error too, and shifts between like compounds should be surer. On the molecules by which we chose the PAW files, r²SCAN's shifts differed on average from those of all-electron PySCF, whose whole core relaxes, by 0.05 eV for Zr (2%; 4 molecules; 0.05 eV in the final-state part alone), 0.09 eV for Cl (3%; 7 molecules; 0.03 eV in the final-state part alone), 0.04 eV for Hf (2%; 3 molecules; 0.25 eV in the final-state part alone) and 0.03 eV for O (2%; 8 molecules; 0.05 eV in the final-state part alone). In tests on a few insulators and semiconductors, a line moved by 0.03 eV on average and 0.16 at most with the holes twice as far apart, at the same coverage (21 holes, in PBEsol); by 0.03 eV on average and 0.10 at most with a thicker slab (9 holes, in PBEsol); by 0.01 eV on average and 0.08 at most with a finer k-mesh (15 holes, in PBEsol); by 0.03 eV on average and 0.13 at most with a cutoff of 600 eV and exact projectors (9 holes, in r²SCAN). Between our thin slabs of one compound, the distance of the substrate's own lines from each other varies by up to about 0.4 eV (0.7 in SrTiO₃). No shift of a surface species from a free molecule was checked against measurements, and such a one also has the error of the face's vacuum level. The lines are for this coverage, and include the field of the species in the other cells. In three PBEsol tests outside metals, a quarter of the coverage moved a line by 0.14 to 0.37 eV, or 14 to 27% of the species' change to the vacuum level. A line also depends on its structure: bonds 0.02 Å shorter moved one molecule's Hf 4f by 0.22 eV.", "doubts_on_the_structure": ["It counts as whole, but has 1 Zr–Cl bond stretched by over 18%, and so has gone part of the way to a reaction."], "substrate": {"about": "Its own lines are of a hole on one atom near the clean slab's middle, which is only 4 Å under its outermost atoms, moved by their initial-state shifts to the mean of that element's atoms there.", "binding_energy_eV": {"Hf 4f7/2": {"r²SCAN": 21.57, "HSE06": 21.54, "PBEsol": 21.24}, "O 1s": {"r²SCAN": 535.48, "HSE06": 535.48, "PBEsol": 535.65}}, "standard_deviation_of_those_atoms'_levels_in_r²SCAN_eV": {"Hf": 0.1, "O": 0.33}, "electronic_permittivity_in_the_slab's_middle_in_r²SCAN": 4.5, "change_of_the_vacuum_level_from_the_clean_face's_in_r²SCAN_eV": 0.79}, "lines": [{"line": "Zr 3d5/2", "atom": "Zr1", "which_is": "Zr in ZrCl4, bonded to 4 Cl, and to 2 O of the surface", "atoms_like_it_with_itself": 1, "bond_lengths_ang": {"Cl": [2.35, 2.55, 2.56, 2.83], "surface O": [1.99, 2.11]}, "height_over_the_clean_face's_outermost_heavy_atom_ang": 1.3, "binding_energy_eV": {"r²SCAN": 187.53, "HSE06": 187.58, "PBEsol": 187.11}, "shifts": [{"from": "free ZrCl4's Zr bonded to 4 Cl", "eV": {"r²SCAN": -1.82, "HSE06": -1.77, "PBEsol": -1.84}, "initial-state_part_in_r²SCAN_eV": -0.53, "final-state_part_in_r²SCAN_eV": -1.29}], "in_r²SCAN": {"bader_charge_without_and_with_the_hole_e": [2.48, 2.42], "species'_gain_of_bader_electrons_with_the_hole": 0.47, "correction_for_the_hole's_images_already_included_eV": 2.56}}, {"line": "Cl 2p3/2", "atom": "Cl2", "which_is": "Cl in ZrCl4, bonded to Zr, and to 2 Hf of the surface", "atoms_like_it_with_itself": 1, "bond_lengths_ang": {"Zr": [2.83], "surface Hf": [2.84, 3.07]}, "height_over_the_clean_face's_outermost_heavy_atom_ang": 1.1, "binding_energy_eV": {"r²SCAN": 203.76, "HSE06": 203.77, "PBEsol": 203.78}, "shifts": [{"from": "free ZrCl4's Cl bonded to Zr", "eV": {"r²SCAN": -2.24, "HSE06": -2.26, "PBEsol": -2.23}, "initial-state_part_in_r²SCAN_eV": -0.9, "final-state_part_in_r²SCAN_eV": -1.34}], "in_r²SCAN": {"bader_charge_without_and_with_the_hole_e": [-0.73, 0.0], "species'_gain_of_bader_electrons_with_the_hole": 0.2, "correction_for_the_hole's_images_already_included_eV": 2.49}}, {"line": "Cl 2p3/2", "atom": "Cl3", "which_is": "Cl in ZrCl4, bonded to Zr, and to Hf of the surface", "atoms_like_it_with_itself": 2, "bond_lengths_ang": {"Zr": [2.56], "surface Hf": [2.74]}, "height_over_the_clean_face's_outermost_heavy_atom_ang": 1.6, "binding_energy_eV": {"r²SCAN": 203.75, "HSE06": 203.79, "PBEsol": 203.78}, "shifts": [{"from": "free ZrCl4's Cl bonded to Zr", "eV": {"r²SCAN": -2.24, "HSE06": -2.23, "PBEsol": -2.23}, "initial-state_part_in_r²SCAN_eV": -1.06, "final-state_part_in_r²SCAN_eV": -1.18}], "in_r²SCAN": {"bader_charge_without_and_with_the_hole_e": [-0.68, 0.04], "species'_gain_of_bader_electrons_with_the_hole": 0.22, "range_of_the_like_atoms'_initial-state_shifts_from_this_one_eV": [0.0, 0.31], "correction_for_the_hole's_images_already_included_eV": 2.58}}, {"line": "Cl 2p3/2", "atom": "Cl4", "which_is": "Cl in ZrCl4, bonded to Zr", "atoms_like_it_with_itself": 1, "bond_lengths_ang": {"Zr": [2.35]}, "height_over_the_clean_face's_outermost_heavy_atom_ang": 3.5, "binding_energy_eV": {"r²SCAN": 203.79, "HSE06": 203.83, "PBEsol": 203.82}, "shifts": [{"from": "free ZrCl4's Cl bonded to Zr", "eV": {"r²SCAN": -2.21, "HSE06": -2.2, "PBEsol": -2.19}, "initial-state_part_in_r²SCAN_eV": -1.14, "final-state_part_in_r²SCAN_eV": -1.07}], "in_r²SCAN": {"bader_charge_without_and_with_the_hole_e": [-0.61, 0.1], "species'_gain_of_bader_electrons_with_the_hole": 0.26, "correction_for_the_hole's_images_already_included_eV": 2.81}}, {"line": "Hf 4f7/2", "atom": "Hf5", "which_is": "surface Hf bonded to 6 O, and to Cl of the species", "atoms_like_it_with_itself": 4, "bond_lengths_ang": {"O": [2.08, 2.1, 2.11, 2.13, 2.13, 2.17], "species Cl": [2.73]}, "height_over_the_clean_face's_outermost_heavy_atom_ang": -1.4, "binding_energy_eV": {"r²SCAN": 21.6, "HSE06": 21.59, "PBEsol": 21.25}, "shifts": [{"from": "the substrate's own line", "eV": {"r²SCAN": 0.04, "HSE06": 0.05, "PBEsol": 0.02}, "initial-state_part_in_r²SCAN_eV": 0.01, "final-state_part_in_r²SCAN_eV": 0.03}], "in_r²SCAN": {"bader_charge_without_and_with_the_hole_e": [2.62, 2.75], "range_of_the_like_atoms'_initial-state_shifts_from_this_one_eV": [-0.05, 0.25], "correction_for_the_hole's_images_already_included_eV": 2.28}}, {"line": "O 1s", "atom": "O6", "which_is": "surface O bonded to 3 Hf, and to Zr of the species", "atoms_like_it_with_itself": 1, "bond_lengths_ang": {"Hf": [2.11, 2.16, 2.55], "species Zr": [2.11]}, "height_over_the_clean_face's_outermost_heavy_atom_ang": -0.4, "binding_energy_eV": {"r²SCAN": 535.66, "HSE06": 535.7, "PBEsol": 535.81}, "shifts": [{"from": "the substrate's own line", "eV": {"r²SCAN": 0.18, "HSE06": 0.22, "PBEsol": 0.16}, "initial-state_part_in_r²SCAN_eV": 0.17, "final-state_part_in_r²SCAN_eV": 0.01}], "in_r²SCAN": {"bader_charge_without_and_with_the_hole_e": [-1.33, -0.83], "correction_for_the_hole's_images_already_included_eV": 2.4}}, {"line": "O 1s", "atom": "O7", "which_is": "surface O bonded to 2 Hf, and to Zr of the species", "atoms_like_it_with_itself": 1, "bond_lengths_ang": {"Hf": [2.16, 2.21], "species Zr": [1.99]}, "height_over_the_clean_face's_outermost_heavy_atom_ang": 0.0, "binding_energy_eV": {"r²SCAN": 535.64, "HSE06": 535.64, "PBEsol": 535.76}, "shifts": [{"from": "the substrate's own line", "eV": {"r²SCAN": 0.15, "HSE06": 0.16, "PBEsol": 0.11}, "initial-state_part_in_r²SCAN_eV": 0.18, "final-state_part_in_r²SCAN_eV": -0.03}], "in_r²SCAN": {"bader_charge_without_and_with_the_hole_e": [-1.28, -0.79], "correction_for_the_hole's_images_already_included_eV": 2.42}}], "agreement_of_the_functionals": {"shifts_whose_sign_they_agree_on": 6, "shifts_whose_sign_they_disagree_on": 0, "other_shifts_within_0.1_eV_of_zero_in_one_or_more": 1, "their_mean_span": "0.04 eV, or 3% of the shifts' mean size"}, "clean_face's_top_atoms'_binding_energies_in_r²SCAN_eV": ["O bonded to 2 Hf, 0.0 Å deep: 534.35", "Hf bonded to 6 O, 1.4 Å deep: 21.67", "O bonded to 3 Hf, 0.5 Å deep: 535.17", "Hf bonded to 7 O, 1.4 Å deep: 21.33", "O bonded to 4 Hf, 2.2 Å deep: 535.37", "O bonded to 3 Hf, 1.0 Å deep: 535.04", "O bonded to 3 Hf, 2.5 Å deep: 535.28"], "structure": {"about": "In Å, with z along the outward normal. The atoms with lines are numbered, and the rest of the species and the slab's nearest atoms follow.", "cell_ang": [[11.87, 0.0, 0.0], [-4.945, 11.033, 0.0], [0.0, 0.0, 23.0]], "atoms": ["Zr1 0.00 0.00 0.00", "Cl2 -0.03 -2.82 -0.22", "Cl3 2.44 0.70 0.33", "Cl4 -0.70 -0.43 2.20", "Hf5 -0.04 3.15 -2.67", "O6 1.05 -0.68 -1.70", "O7 -1.56 0.05 -1.25", "Cl -0.31 2.53 -0.03", "O -2.02 2.53 -2.48", "O -1.17 4.90 -2.39", "O 0.36 1.17 -3.26", "Hf -0.61 -0.81 -2.99", "O 1.14 4.75 -3.45", "O 1.96 2.80 -2.04", "Hf 2.46 0.79 -2.41", "O -0.43 3.10 -4.80", "Hf -3.30 0.96 -2.26", "Hf 2.39 -2.81 -2.11", "O 0.55 -2.57 -3.45", "O 3.59 -1.05 -2.25", "O -2.33 0.15 -3.79", "O -1.89 -2.34 -2.69", "Hf -0.67 -4.14 -2.64", "O -3.65 6.35 -2.01", "O -4.43 -0.91 -1.84", "O 2.46 0.39 -4.42", "Hf 0.73 1.30 -5.33", "Hf -3.18 4.35 -2.50", "Hf 0.87 4.71 -5.57", "Hf 0.03 6.58 -2.74", "Hf 3.05 4.67 -2.23", "O 2.00 2.86 -5.50"]}, "run_times": ["the ground state of a slab in VASP, in PBEsol and then r²SCAN and then HSE06, with its answer to a field (113 atoms): 3,278 s on 16 vCPUs (AMD EPYC).", "a core hole of a slab in VASP, in PBEsol and then r²SCAN and then HSE06, 7 runs (113 atoms): 1,457 to 3,475 s each on 16 vCPUs (AMD EPYC, Intel Xeon)."]}